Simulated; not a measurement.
{"formula": "Ca3Pd4Bi2As2", "space_group": "P-3m1", "property": "electric field gradients and quadrupole couplings", "method": {"name": "r²SCAN", "program": "dft", "known_error": "In our tests on 74 crystals, 83 quadrupole couplings of various elements lay typically 10% from the measured ones, and within 25% four times in five, though small ones can be far off."}, "notes": ["The gradients are for atoms at rest. Vzz is the tensor's principal value of largest size. A coupling is the size of eQVzz/h, for the isotope's tabulated quadrupole moment Q (Stone, IAEA, INDC(NDS)-0833, 2021, and for Bi arXiv:2503.19488). A site's number counts its element's sites in the structure's order. The gradients are calculated with harder PAW data than usual, which can change the gradients at elements other than Bi by about a tenth.", "Spin–orbit coupling is left out, which can move the gradients at and beside Bi. In our tests it moved some heavy elements' by next to nothing, and Bi's in Bi₂Se₃ by over half."], "caution": "Some of these results are doubtful; see the notes after them.", "structure": {"cell": {"a": 4.572, "c": 13.316}, "sites": [["Ca", "1a", 0, 0, 0], ["Ca", "2c", 0, 0, 0.2583], ["Pd", "2d", "1/3", "2/3", 0.1342], ["Pd", "2d", "1/3", "2/3", 0.6373], ["Bi", "2d", "1/3", "2/3", 0.4223], ["As", "2d", "1/3", "2/3", 0.8467]], "relaxed_in": "r²SCAN", "starting_structure": "a calculated one from the Alexandria database"}, "values": {"sites": {"Ca1": {"Vzz_1e21_V_per_m2": 0.13, "asymmetry": 0.0, "isotope": "43Ca", "quadrupole_coupling_size_MHz": 0.129, "highest_NQR_line_MHz": 0.028}, "Ca2": {"Vzz_1e21_V_per_m2": 1.31, "asymmetry": 0.0, "isotope": "43Ca", "quadrupole_coupling_size_MHz": 1.29, "highest_NQR_line_MHz": 0.277}, "Pd1": {"Vzz_1e21_V_per_m2": null}, "Pd2": {"Vzz_1e21_V_per_m2": null}, "Bi": {"Vzz_1e21_V_per_m2": 24.0, "asymmetry": 0.0, "Vzz_axis": "along c (towards a neighbouring Pd)", "isotope": "209Bi", "quadrupole_coupling_size_MHz": 245, "highest_NQR_line_MHz": 40.9}, "As": {"Vzz_1e21_V_per_m2": 2.15, "asymmetry": 0.0, "isotope": "75As", "quadrupole_coupling_size_MHz": 16.2, "highest_NQR_line_MHz": 8.08}}}, "ground_state": {"method": "r²SCAN", "program": "dft", "energy_above_hull_meV_per_atom": 76, "magnetic_order": "none"}, "notes_on_the_results": {"notes": ["In 10²¹ V/m², Vzz comes out as +10.6 (asymmetry 0.00) at Pd1 and −1.76 (asymmetry 0.00) at Pd2. That isn't given as a value, since it's what is left of large parts that cancel, on which our codes have disagreed.", "By Löwdin's projections, Bi's p orbital along the axis of Vzz holds 1.01 electrons, and the two across it 1.13 each on average. These counts move charge from anions to cations, so they compare only between sites with like neighbours, and to about 0.03 electron. In our tests an imbalance of under 0.2 electron followed the gradient poorly.", "At Ca1, Ca2 and As, a coarser mesh of k-points may change the gradient by up to a quarter, or by 0.04 × 10²¹ V/m² where it is small.", "The remaining notes are on the crystal's structure and ground state.", "Spin–orbit coupling takes the ground state's density of states at the Fermi level from 0.26 to 0.34 per eV per atom."]}, "run_times": {"this_property": ["r²SCAN single point with electric field gradients (11 atoms, 960 k-points, 800 eV cutoff): 53 s on 16 vCPUs (Intel Xeon).", "r²SCAN single point with electric field gradients (11 atoms, 484 k-points, 800 eV cutoff): 1.9 min on 4 vCPUs (Intel Xeon).", "r²SCAN single point (11 atoms, 484 k-points): 57 s on 4 vCPUs (Intel Xeon).", "Together these used 26 vCPU-minutes."]}}